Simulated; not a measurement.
{"formula": "SnO2", "space_group": "P4_2/mnm", "property": "point defect", "of": {"defect": "Ce on Sn's site"}, "method": {"name": "HSE06 supercell at one k-point, with the atoms relaxed from where r²SCAN left them after a search in PBEsol, and corrected for its size, with r²SCAN's changes of energy in a larger supercell of 144 atoms", "program": "VASP 6.6.1, with our DFT code for the band gap and the permittivities, and pydefect 0.10.1 for the correction", "known_error": "Levels of a 4f shell weren't checked against measurement, but in r²SCAN Eu's lay 1.1 and 2.9 eV nearer the valence band, in two crystals, than an empirical model of spectra puts them; those tests had no larger supercell and no relaxation in the hybrid. This method failed a later check on impurities of many sorts, though it would have passed without the cases in Ge. It missed 11 of 52 measured levels, and we allowed at most a fifth. With each missed one put at a band edge, it was off by 17% of the gap on average, and a guess of mid-gap by 24%. That leaves out 54 more, which it hadn't settled or hadn't been run for. Of the 33 in hosts other than Ge it missed 2, and was off by 9%, against that guess's 24%."}, "notes": ["Charges from +2 to −2 were calculated, in a supercell of 72 atoms whose images lie 9.5 Å apart. There, at one mean-value k-point, away from Γ, VASP relaxed 19 defect structures with PBEsol, and then, with r²SCAN, the best at each charge that the defect held. A relaxation stops, often at its first step in the second functional, once it is predicted to gain under 4 meV more in the first or 8 meV in the second, and that gain is counted. One that runs out of steps may have up to 50 meV left. The size correction (after Kumagai and Oba) uses a static permittivity of 9.6 to 11.9 by axis.", "Where Ce has a partly filled d or f shell, its levels are less sure, since its starting structures and spins come from semilocal functionals, and a hybrid too can misplace such a shell. Spin–orbit coupling is left out, though it is strong in the f shell of Ce.", "An electron that might trap itself beside it wasn't sought. Only the nearest neighbours are listed, so longer bonds may be left out.", "The remaining notes are on the crystal's structure and ground state.", "The gap of an oxide of Zn, Cd, In or tetravalent Sn in r²SCAN is often half the real one."], "caution": "Some of these results are doubtful; see the notes after them.", "structure": {"cell": {"a": 4.76, "c": 3.201}, "sites": [["Sn", "2a", 0, 0, 0], ["O", "4f", 0.3059, 0.3059, 0]], "relaxed_in": "r²SCAN", "starting_structure": "a measured one from the Crystallography Open Database"}, "values": {"host_band_gap_eV": 2.84, "stable_charges": null, "transition_levels": [{"charges": "+1/0", "above_valence_band_eV": null, "below_conduction_band_eV": null}]}, "ground_state": {"method": "r²SCAN", "program": "our DFT code", "energy_above_hull_meV_per_atom": 0, "magnetic_order": "none"}, "notes_on_the_results": {"notes": ["VASP then relaxed the perfect cell and three of the defect's structures in HSE06, on the same lattice. The perfect cell's atoms hardly moved. The valence-band top is the perfect cell's highest level, moved by r²SCAN's step from its k-point to the true top, and the gap of 2.8 eV is HSE06's by our DFT code. These values leave out spin–orbit coupling, which hardly changes the ground state's gap.", "The study in r²SCAN has these doubts. A hole traps itself beside it by 0.20 eV, and in the perfect crystal by 0.19 eV, so the defect hardly binds it, and the energy and levels at a charge of +1 aren't counted. The hybrid started only from its structures, so a level beside a charge of +1 isn't settled here either.", "With r²SCAN, VASP also relaxed the states that are stable or nearly so in a larger supercell, of 144 atoms whose images lie 13.5 Å apart, and corrected them likewise. That changed their energies by −0.09 eV at +1 and −0.05 eV at 0. HSE06 wasn't run in that cell, and its energies at those charges are given the same changes.", "As the Fermi level rises through the gap, the defect's charge seems to go from +1 to 0. (+1/0) isn't settled, and came out 0.00 eV above the valence-band top and 2.84 eV below the conduction-band bottom. No negative state was found to be stable in the gap.", "Counting from the valence-band top, the study from r²SCAN's energies, in the same gap, has (+1/0) at 0.20 eV. That study's energy at a charge of +1 isn't plain r²SCAN's, whose self-interaction tends to spread a carrier. The trapped hole's energy is taken from its orbital, as calculated in the same structure without that carrier. Not all of that study's levels are settled.", "At a charge of 0, it has 6 O at 2.19 Å, where Sn had 6 O at 2.06 Å. At a charge of +1, with one unpaired electron and 76% of the atoms' spin on one O, it has 6 O at 2.12 to 2.43 Å, where Sn had 6 O at 2.06 Å.", "At a charge of +2 it can rearrange, but the best such structure that was found misses being stable by 0.34 eV where it comes nearest: it has 6 O at 2.08 to 2.42 Å, where Sn had 6 O at 2.06 Å, and lies 0.5 Å off the site, and one O atom has moved 1.1 Å off its site, and two O have formed a bond of 1.46 Å.", "The defect's own relaxation in HSE06 gained 0.06 eV at +2, 0.04 eV at +1 and 0.02 eV at 0.", "HSE06 often makes so wide a gap too narrow, by a few tenths of an eV or, in the widest, by over 2 eV, so levels may lie further from one edge or both than is given, and one just inside the true gap may be missed.", "This defect has settled charges or levels only in r²SCAN, so no other functional confirms them. The defect wasn't calculated in DD-RSH-CAM.", "Across a series of dopants on Sn's site in this crystal, r²SCAN, HSE06 and DD-RSH-CAM only partly agree on the trend of the levels that all three give as values. Among 12 dopants, 15 pairs of those levels have the same charges and lie at least 5% of the gap apart in some functional, and all three put 10 of these pairs in the same order. That leaves out any level that one of them doesn't settle, on which they may agree less. On whether a dopant can turn positive, negative, both or neither anywhere in the gap, they agree for 8 of the 12 whose stable charges all three give."]}, "run_times": {"this_property": ["Our DFT code, r²SCAN single point (6 atoms, 175 k-points): 2 s on 4 vCPUs (AMD EPYC).", "Our DFT code, HSE06 single point (6 atoms, 175 k-points): 9 s on 16 vCPUs (AMD EPYC).", "Our DFT code, r²SCAN single point with band energies (6 atoms, 250 k-points, bands at 4 k-points): 5 s on 4 vCPUs (AMD EPYC).", "Our DFT code, r²SCAN DFPT Γ-point phonons, permittivity and Born charges with their ground state (6 atoms, 192 k-points, further k-points of its own for the field's response): 4 s on one H100 GPU.", "pydefect, finite-size charge corrections, 24 runs: 2 to 6 s each on 4 vCPUs, summing to 74 s.", "Its runs, timed or not, include those on the perfect crystal, and the semilocal search for the defect's structures."]}}